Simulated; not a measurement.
{"formula": "NdNi4Cd", "space_group": "F-43m", "property": "Bader charges", "method": {"name": "r²SCAN, with Bader's analysis of the density", "program": "our DFT code", "known_error": "In our tests on ten compounds of lanthanides with 4f in the core, our DFT code's charge on the lanthanide was 0.03 to 0.08 e higher than VASP's, and no other element's differed by more."}, "notes": ["A Bader charge is not an oxidation state: in a salt it's usually smaller, and in an alloy it also counts how the atoms share the space.", "Our own script averages the atoms' charges, and gives any maximum of the density on a bond between two like atoms of a non-metal or metalloid to those atoms.", "Electrons between the atoms, as in an electride, count as an atom's unless the density has a maximum there.", "The remaining notes are on the crystal's structure and ground state.", "Nd is calculated as trivalent, with its 4f electrons held in the core, so their moment and levels are left out. Its PAW file is pslibrary's, regenerated with an added f projector that was set by agreement with VASP."], "caution": "The crystal's structure or ground state is in some doubt; see the notes after the results.", "structure": {"cell": {"a": 7.064}, "sites": [["Nd", "4a", 0, 0, 0], ["Ni", "16e", 0.6233, 0.6233, 0.6233], ["Cd", "4c", 0.25, 0.25, 0.25]], "relaxed_in": "r²SCAN", "starting_structure": "a calculated one from the Materials Project"}, "values": {"mean_charges_e": {"Nd": 1.39, "Ni": -0.37, "Cd": 0.1}, "mean_basin_volumes_Å3": {"Nd": 17.0, "Ni": 13.5, "Cd": 17.2}}, "ground_state": {"method": "r²SCAN", "program": "our DFT code", "energy_above_hull_meV_per_atom": 0, "magnetic_order_without_4f_moments": "ferromagnetic"}, "notes_on_the_results": {"notes": ["The remaining notes are on the crystal's structure and ground state.", "DFT often gives a metal weak moments, outside its 4f shells, that the real one lacks, so this one's may not be real."]}, "run_times": {"this_property": ["Our DFT code, r²SCAN single point with Bader charges (6 atoms, 1,024 k-points, spin-polarised): 51 s on 4 vCPUs (AMD EPYC)."]}}